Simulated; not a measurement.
{"defect": "a vacancy of O", "place": "2.0 Å from the electrode's outer plane at interface 1", "stack": "monoclinic HfO₂(001) between Ti₃AlC(001) electrodes", "series": ["A vacancy of O (3-fold in the interior), in a stack of monoclinic HfO₂(001) between Ti₃AlC(001) electrodes, by its depth", "A vacancy of O at the interface, for monoclinic HfO₂ between electrodes, by the electrode", "A vacancy of O (4-fold in the interior), in a stack of monoclinic HfO₂(001) between Ti₃AlC(001) electrodes, by its depth"], "model": "The clean cell has 276 atoms and an area of 132 Å², with sides of 11.5 and 11.6 Å. It repeats the electrode and the oxide with no vacuum, so it's a shorted capacitor with two interfaces, whose outer planes of metal are 18.8 Å apart. The electrode is 5 atomic planes of cubic antiperovskite Ti₃AlC(001), ending in its planes of Ti and Al, as a stand-in for TiAlC. It's strained by −1.7% and −3.0% in the plane, to fit the oxide, which has r²SCAN's lattice. The oxide has its exact formula, with no further oxygen for the electrode. From interface 1 to 2, its planes of 10 cations have 10, 20, 20, 20, 20, 20 and 10 O atoms before, between and after them. The learned potential PET-MAD annealed its faces from 2200 K, with springs that kept the electrode whole and the layers from mixing. r²SCAN took the lowest of 2 such stacks, tried 14 local disturbances on it (none of the last round lowered it by over 0.06 eV), and relaxed its atoms and period. It is one model, and a real interface has many structures.", "method": "Plane-wave PAW DFT, with waves that fade out about a cutoff of 510 eV and end at 561, a shifted 2×2×1 k-mesh and 0.2 eV of Gaussian smearing, extrapolated to none. The meta-GGA r²SCAN relaxed all the atoms. The screened hybrid HSE06, the meta-GGA LAK and the GGA PBEsol are single points on its structures. Each functional's last run had a search for lower electronic states, and a free spin unless a note says otherwise. A hybrid gives the oxide the widest gap of these, and is the least suited to the metal. The learned potential PET-MAD relaxed 8 starts at this site. r²SCAN relaxed 2 of the resulting forms. Before r²SCAN's lowest form was chosen, another learned potential relaxed 64 distortions of the best so far, and r²SCAN relaxed 1 of the new forms that it gave. The lattice is the clean stack's. Every formation energy includes r²SCAN's step to a 4×4×1 mesh, which is −0.01 eV. The oxide's band edges are its bulk's in the same functional, lined up by the potential at its inner atoms. The cell is neutral, so any charge on the defect comes from the electrodes, whose Fermi level sets it. Every value is for this cell's 7.5 × 10¹³ defects per cm², with no correction to a lone defect. Inside the oxide that density favours smaller charges, lowers a positive defect's levels and raises a negative one's. No value has vibrations or temperature.", "known_errors": "Against 10 measured barriers for electrons, in stacks with stoichiometric interfaces, HSE06 was 1.34 eV off on average (42% of their size), mostly too low. That failed our check, as it did no better between like cases than predicting no change. Against 8 measured barriers for electrons, in stacks with oxidised interfaces, HSE06 was 0.80 eV off on average (25% of their size), mostly too low. That failed our check, as it did no better between like cases than predicting no change. A defect's shift of the barrier had the measured sign in 9 of 9 cases in HSE06, as a median over sites, though 7 of those medians were under 0.1 eV. No formation energy or size of a shift was checked. Where this model's barriers differ from a real gate's, a defect inside the oxide can take another charge there, and its energy differs by about its charge times that. In r²SCAN, doubling the cell's area (at one k-point) lowered the formation energies of charged defects inside the oxide by 0.07 to 0.21 eV in HfO₂ (four cases, averaging 3.5% of their mean size) and by 0.4 to 0.5 eV in SiO₂ (three, 23%). It moved two in amorphous Al₂O₃ by −0.1 and +0.7 eV, the second of which had rebuilt the small cell's glass, and two at an interface by up to 0.06 eV. A harder search, from other random starts, agreed within 0.02 eV in 22 of 23 sampled cases, and lowered one O vacancy in a glass by 1.4 eV (23%). Both used only PET-MAD. Further starts from another learned potential lowered 5 of 50 cases by over 0.1 eV, by a median of 0.4 eV (19%) and up to 4.8, and the method says whether this case had those. No search annealed, so a lower form can still be missed, above all in a glass.", "notes": ["In PBEsol the oxide's inner atoms hold a little charge at the Fermi level, in the tails of the electrode's states or in states of their own.", "With a free spin HSE06 makes a false magnet of this electrode (0.12 μB on its average atom), which its values here include.", "In HSE06 the spins of far atoms differ from the clean stack's, which adds noise to that energy."], "conventions": "A formation energy exchanges atoms with O₂ molecules. Edges and peaks count from the Fermi level, and the near atoms' places from the defect, with z rising through the oxide from interface 1 to 2. The barrier runs from the Fermi level to the oxide's conduction edge. The bands' shift fades towards a far electrode because the two are shorted. The barrier's shift follows that of the bands back to the nearer interface, and a positive one raises the electrode's effective work function. A peak is one in the density of Kohn–Sham states on the oxide's atoms near the defect, between −5 and +2.8 eV, and isn't a charge transition level. An orbital of both spins that lay wholly on those atoms would count as two states. The energy of moving this site's O atom elsewhere is the vacancy's formation energy plus that of the O in its new place, in a separate cell with r²SCAN's structure, so the two don't interact. A negative scavenging energy means that the electrode's interior would take it. An O that is added at the interface often takes another's site and pushes that one along it or into the oxide, so its energy depends on this model's structure.", "the_site_in_the_clean_stack_in_r²SCAN": [{"atom": "O105", "bonds_angstrom": ["Ti 1.96", "Hf 2.00", "Hf 2.09"], "bader_charge": -1.39}], "formation_energy_eV": {"HSE06": 5.12, "LAK": 5.09, "r²SCAN": 5.4, "PBEsol": 5.26}, "scavenging_energies_eV": {"between the electrode's inner atoms": {"HSE06": 1.13, "LAK": 1.25, "r²SCAN": 1.24, "PBEsol": 1.1}, "in a vacancy of C that the electrode already has": {"HSE06": -0.15, "LAK": -0.07, "r²SCAN": -0.23, "PBEsol": -0.4}}, "moving_its_O_to_the_nearer_interface_eV": {"HSE06": -0.24, "LAK": -0.46, "r²SCAN": -0.19, "PBEsol": -0.04}, "electron_barrier_of_the_clean_interface_eV": {"HSE06": 0.82, "LAK": 0.69, "r²SCAN": 0.57, "PBEsol": 0.41}, "shift_of_that_barrier_eV": {"HSE06": 0.17, "LAK": 0.18, "r²SCAN": 0.17, "PBEsol": 0.12}, "agreement_of_the_functionals": {"formation_energy": "the same sign in all, with a spread of 0.31 eV, or 6% of its mean size", "shift_of_the_barrier": "the same sign in all, with a spread of 0.06 eV, or 38% of its mean size"}, "relaxed_structure": {"r²SCAN": {"bonds_angstrom": {"Ti95": {"C80": 2.18, "Al93": 2.67, "Al94": 2.75, "Al87": 2.82, "Al96": 2.92, "Hf109": 3.15, "Hf115": 3.23}, "Hf115": {"O121": 2.07, "O100": 2.08, "O124": 2.13, "O135": 2.19, "O130": 2.42, "Ti95": 3.23}, "Hf109": {"O103": 2.0, "O118": 2.05, "O124": 2.08, "O129": 2.41, "Al94": 2.96, "Ti95": 3.15}}, "distances_across_the_vacancy_angstrom": {"Ti95–Hf109": {"now": 3.15, "clean": 3.23}, "Hf115–Hf109": {"now": 3.36, "clean": 3.39}, "Ti95–Hf115": {"now": 3.23, "clean": 3.6}}, "new_bonds_between_host_atoms_angstrom": {"Hf111–O135": 2.51}, "broken_bonds_angstrom": {"Hf111–O131": 2.83}, "largest_move_of_a_host_atom_angstrom": {"within 5 Å": 0.42, "beyond": 0.21}, "near_atoms_angstrom": {"Ti95": [0.02, 0.33, -1.79], "Hf115": [-1.17, -1.15, 0.82], "Hf109": [2.02, -0.12, 0.6], "O124": [0.66, -0.98, 1.91], "O135": [-1.59, 0.25, 2.45], "O129": [1.42, 1.56, 2.21], "Hf111": [-2.25, 1.96, 0.74], "O100": [-1.18, -2.88, -0.33], "Al96": [-0.15, -2.58, -1.9], "Al87": [-2.8, 0.26, -1.81], "O103": [2.88, -1.87, 0.17], "O120": [-0.82, 3.09, 1.48], "Al94": [2.74, 0.28, -2.24], "Hf144": [0.14, 0.59, 3.55], "Al93": [-0.12, 2.97, -2.17], "O121": [-3.16, -1.4, 1.33], "Hf114": [1.1, 3.55, 0.99], "O130": [-0.89, -3.05, 2.3], "C80": [-0.1, 0.17, -3.97], "O118": [3.67, 0.83, 1.37]}}}, "other_minima_without_the_electronic_search": {"r²SCAN": [{"eV_higher": 0.37, "spin_in_the_oxide_muB": 0.1}]}, "electrons": {"HSE06": {"oxide_edges_nearest_the_defect_in_the_clean_stack_eV": {"valence": -4.86, "conduction": 0.82}, "those_edges_as_the_layer_of_defects_shifts_them_eV": {"valence": -4.75, "conduction": 0.93}, "peaks_that_it_adds_in_that_gap": [{"eV": -1.46, "state": "filled", "states_on_the_near_atoms": 0.7, "mostly_on": ["Hf115", "Hf109", "Hf111"]}], "bader_electrons_gained_by_the_electrode": 0.22, "bader_charges": {"Ti95": 0.89, "Hf115": 1.88, "Hf109": 1.94}, "their_changes_from_the_clean_stack": {"Ti95": -0.39, "Hf115": -0.81, "Hf109": -0.41}, "spin_on_the_near_atoms_muB": 0.25, "shift_of_the_oxide's_bands_eV_by_distance_from_that_interface": {"4 Å": 0.11, "7 Å": 0.12, "10 Å": 0.09, "12 Å": 0.06, "15 Å": 0.03}}, "LAK": {"oxide_edges_nearest_the_defect_in_the_clean_stack_eV": {"valence": -4.11, "conduction": 0.69}, "those_edges_as_the_layer_of_defects_shifts_them_eV": {"valence": -3.98, "conduction": 0.82}, "peaks_that_it_adds_in_that_gap": [{"eV": -1.19, "state": "filled", "states_on_the_near_atoms": 0.7, "mostly_on": ["Hf115", "Hf109", "Hf111"]}], "bader_electrons_gained_by_the_electrode": 0.19, "bader_charges": {"Ti95": 1.04, "Hf115": 1.86, "Hf109": 1.96}, "their_changes_from_the_clean_stack": {"Ti95": -0.35, "Hf115": -0.84, "Hf109": -0.41}, "spin_on_the_near_atoms_muB": 0.34, "shift_of_the_oxide's_bands_eV_by_distance_from_that_interface": {"4 Å": 0.12, "7 Å": 0.12, "10 Å": 0.09, "12 Å": 0.06, "15 Å": 0.03}}, "r²SCAN": {"oxide_edges_nearest_the_defect_in_the_clean_stack_eV": {"valence": -4.02, "conduction": 0.57}, "those_edges_as_the_layer_of_defects_shifts_them_eV": {"valence": -3.89, "conduction": 0.69}, "peaks_that_it_adds_in_that_gap": [{"eV": -1.09, "state": "filled", "states_on_the_near_atoms": 0.8, "mostly_on": ["Hf115", "Hf109", "Hf111"]}], "bader_electrons_gained_by_the_electrode": 0.19, "bader_charges": {"Ti95": 0.93, "Hf115": 1.83, "Hf109": 1.87}, "their_changes_from_the_clean_stack": {"Ti95": -0.34, "Hf115": -0.81, "Hf109": -0.42}, "spin_on_the_near_atoms_muB": 0.27, "shift_of_the_oxide's_bands_eV_by_distance_from_that_interface": {"4 Å": 0.12, "7 Å": 0.11, "10 Å": 0.08, "12 Å": 0.05, "15 Å": 0.03}}, "PBEsol": {"oxide_edges_nearest_the_defect_in_the_clean_stack_eV": {"valence": -3.56, "conduction": 0.41}, "those_edges_as_the_layer_of_defects_shifts_them_eV": {"valence": -3.47, "conduction": 0.5}, "peaks_that_it_adds_in_that_gap": [{"eV": -0.91, "state": "filled", "states_on_the_near_atoms": 0.8, "mostly_on": ["Hf115", "Hf109"]}, {"eV": 0.02, "state": "at the Fermi level", "states_on_the_near_atoms": 0.5, "mostly_on": ["Hf115", "Hf111", "Hf109"]}], "bader_electrons_gained_by_the_electrode": 0.19, "bader_charges": {"Ti95": 0.79, "Hf115": 1.77, "Hf109": 1.79}, "their_changes_from_the_clean_stack": {"Ti95": -0.34, "Hf115": -0.76, "Hf109": -0.4}, "spin_on_the_near_atoms_muB": 0.0, "shift_of_the_oxide's_bands_eV_by_distance_from_that_interface": {"4 Å": 0.08, "7 Å": 0.08, "10 Å": 0.05, "12 Å": 0.03, "15 Å": 0.02}}}, "run_times": ["search of the defect's forms with the learned potential PET-MAD, 5 runs (275 to 277 atoms): 159 to 478 s each on 16 vCPUs (AMD EPYC).", "relaxation with r²SCAN (276 atoms): 187 s on 16 vCPUs (AMD EPYC).", "single point with r²SCAN, 7 runs (275 to 277 atoms): 1,720 to 3,830 s each on 32 vCPUs (AMD EPYC).", "relaxation with r²SCAN, 22 runs (275 to 277 atoms): 949 to 2,507 s each on 32 vCPUs (AMD EPYC, Intel Xeon).", "relaxations with a learned potential, and not DFT, 5 runs (275 to 277 atoms): 9 to 14 s each on one shared H100.", "single point with r²SCAN, 5 runs (275 to 277 atoms): 71 to 109 s each on one H200.", "single point with HSE06, 5 runs (275 to 277 atoms): 100 to 821 s each on one H200.", "single point with LAK, 6 runs (275 to 277 atoms): 1,757 to 2,559 s each on 32 vCPUs (AMD EPYC).", "single point with PBEsol, 6 runs (275 to 277 atoms): 1,761 to 3,371 s each on 32 vCPUs (AMD EPYC, Intel Xeon).", "survey of an interstitial's places with the learned potential PET-MAD, 2 runs (277 atoms): 99 to 151 s each on 16 vCPUs (AMD EPYC).", "single point with HSE06, 2 runs (275 to 277 atoms): 108 to 111 s each on one H100.", "single point with r²SCAN (276 atoms): 71 s on one H100."]}